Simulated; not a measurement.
{"formula": "Li4BiCuO6", "space_group": "C2", "property": "magnetic ground state among collinear orders", "method": {"name": "r²SCAN", "program": "dft", "known_error": "On insulators without a U in our tests, it told rightly whether a magnet has a net moment or is an antiferromagnet in 124 of 135, missed measured ordered moments by 0.4 μB on average, and gave an order to 9 of 22 that really have none. Its competing phases and elements may have used any of our builds. Put on one zero, their energies agreed within 0.13 meV per atom in nine of ten, but about one magnetic run in fifty ended in another state."}, "notes": ["The moments are spins alone, and a site's is that within a sphere whose radius is about 0.4 of its atom's shortest bond.", "A label such as O1 counts that element's sites, in the structure's order.", "The values with spin–orbit coupling rest on a further run, with no atom moved and the spins started along c. All the others leave it out."], "caution": "Some of these results are doubtful; see the notes after them.", "structure": {"cell": {"a": 5.193, "b": 9.083, "c": 5.151, "beta": 108.58}, "sites": [["Li", "2a", 0, 0, 0], ["Li", "2a", 0, 0.3215, 0], ["Li", "2a", 0, 0.6968, 0], ["Li", "2b", 0, 0.17, 0.5], ["Bi", "2b", 0, 0.5041, 0.5], ["Cu", "2b", 0, 0.8365, 0.5], ["O", "4c", 0.2416, 0.8413, 0.2649], ["O", "4c", 0.2612, 0.4901, 0.2648], ["O", "4c", 0.2271, 0.6758, 0.7389]], "relaxed_in": "r²SCAN", "starting_structure": "a calculated one from the Open Quantum Materials Database"}, "values": {"magnetic_order": "antiferromagnetic", "kind_of_order_is_decided_in_this_method": true, "net_moment_μB_per_formula_unit": 0.0, "site_moments_μB": {"Cu": [1.0, -1.0], "O1": [0.15, -0.15], "O2": [0.16, -0.16], "O3": [0.14, -0.14]}, "with_spin_orbit": {"sizes_of_spin_moments_μB": {"Cu": 1.0, "O": 0.15}}, "without_it_on_the_same_k_points": {"sizes_of_spin_moments_μB": {"Cu": 1.0, "O": 0.15}}, "list_of_orders": [{"order": "the ground state's order (spins opposed in all of the Cu–Cu pairs at 5.15 Å, none at 5.19 Å and none at 5.23 Å)", "energy_meV_per_magnetic_atom": -4.5}, {"order": "spins opposed in none of the Cu–Cu pairs at 5.15 Å, all at 5.19 Å and half at 5.23 Å", "energy_meV_per_magnetic_atom": -3.3}, {"order": "spins opposed in all of the Cu–Cu pairs at 5.15 Å, none at 5.19 Å and all at 5.23 Å", "energy_meV_per_magnetic_atom": -1.4}, {"order": "spins opposed in none of the Cu–Cu pairs at 5.15 Å, none at 5.19 Å and all at 5.23 Å", "energy_meV_per_magnetic_atom": -1.1}, {"order": "parallel spins", "energy_meV_per_magnetic_atom": 0}]}, "ground_state": {"method": "r²SCAN", "program": "dft", "energy_above_hull_meV_per_atom": 9}, "notes_on_the_results": {"notes": ["By their coarse meshes of k-points, the list's energies can be several meV off.", "Spins are opposed in all of the Cu–Cu pairs at 5.15 Å and in none at 5.19 Å. The spins form alternating (001) layers, 4.9 Å apart.", "This is the lowest state found from seven collinear starts. The list's distances and energies, per Cu, are from rougher runs with fewer k-points, on the structure relaxed from parallel spins. With the full k-points, and relaxed only where that promised a gain, this state lies 4.9 meV per Cu below parallel spins. Relaxing this order promised next to no gain, so its structure is the one to which the parallel start relaxed. The list leaves out further states, from +1.6 up.", "Without a U, the gap in r²SCAN of a compound with moments on an open d shell can be several times too narrow."]}}